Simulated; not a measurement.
{"formula": "FePd2", "space_group": "Immm", "property": "electric field gradients and quadrupole couplings", "method": {"name": "r²SCAN", "program": "our DFT code", "known_error": "In our tests on 74 crystals, none a known magnet or with a U, 83 quadrupole couplings lay typically 10% from the measured ones, but small ones can be far off, and in four salts with nearly degenerate d orbitals Fe's Mössbauer splittings were mostly 1.6 to 3 times too large."}, "notes": ["The gradients are for atoms at rest. Vzz is the tensor's principal value of largest size. A coupling is the size of eQVzz/h, for the isotope's tabulated quadrupole moment Q (Stone, IAEA, INDC(NDS)-0833, 2021).", "The gradient at Pd is what is left of large parts that cancel. In our repeats of gradients over 0.3 × 10²¹ V/m² that passed our other checks, our DFT code's and VASP's sizes differed by over a quarter at 3 of 36 sites of Pd and 12 of 55 of Pt.", "The gradients are those of the magnetic state, whose order, uneven filling of the orbitals or slight distortion can give a site a gradient or an asymmetry that the structure's symmetry forbids. Where it makes a site's atoms differ, the largest is given. An NQR line leaves out the hyperfine field of that order, which would split it.", "The remaining notes are on the crystal's structure and ground state.", "r²SCAN can give a metal moments that are too large, or that the real one lacks, and can choose the wrong order."], "caution": "Some of these results are doubtful; see the notes after them.", "structure": {"cell": {"a": 2.814, "b": 3.544, "c": 8.553}, "sites": [["Fe", "2a", 0, 0, 0], ["Pd", "4i", 0, 0, 0.3413]], "relaxed_in": "r²SCAN", "starting_structure": "a calculated one from the Alexandria database"}, "values": {"sites": {"Fe": {"Vzz_1e21_V_per_m2": -1.14, "asymmetry": 0.17}, "Pd": {"Vzz_1e21_V_per_m2": 3.81, "asymmetry": 0.57, "Vzz_axis": "along b", "isotope": "105Pd", "quadrupole_coupling_size_MHz": 60.8, "highest_NQR_line_MHz": 17.3}}}, "ground_state": {"method": "r²SCAN", "program": "our DFT code", "energy_above_hull_meV_per_atom": 0, "magnetic_order": "ferromagnetic"}, "notes_on_the_results": {"notes": ["By Löwdin's projections, Pd's d orbitals hold 9.38 electrons, and dxy + dx²−y² − (dxz + dyz)/2 − dz² is +0.01, with z along the axis of Vzz. These counts move charge from anions to cations, so they compare only between sites with like neighbours, and to about 0.03 electron. A positive imbalance makes Vzz more positive, but uneven p orbitals, which aren't counted, often outweigh it.", "At Fe, a coarser mesh of k-points may change the gradient by up to a quarter, or by 0.04 × 10²¹ V/m² where it is small."]}, "run_times": {"this_property": ["Our DFT code, r²SCAN single point with electric field gradients, 2 runs (3 atoms, spin-polarised): 35 s (9,000 k-points) and 92 s (24,000 k-points) on 16 vCPUs (AMD EPYC).", "Our DFT code, r²SCAN single point (3 atoms, 5,184 k-points, spin-polarised): 27 s on 16 vCPUs (AMD EPYC).", "Together these used 41 vCPU-minutes."]}}